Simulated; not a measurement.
{"formula": "ZnIn2Se4", "space_group": "R3m", "property": "spin–orbit splittings at the band edges", "method": {"name": "r²SCAN with spin–orbit coupling", "program": "dft", "known_error": "In our tests on 11 semiconductors with no atom heavier than tellurium, r²SCAN's split-off energies were typically 5% under the measured ones (in Carrier and Wei, arXiv:cond-mat/0403409), while its gaps are usually too narrow, and its spin splittings have had only one test against measurement (Sakano et al., arXiv:1205.3005)."}, "notes": ["The bands, and so the gap, were made self-consistent with spin–orbit coupling, with no atom moved.", "Coordinates of k are in the reciprocal axes of the conventional cell."], "caution": "Some of these results are doubtful; see the notes after them.", "structure": {"cell": {"a": 4.037, "c": 38.808}, "sites": [["Zn", "3a", 0, 0, 0], ["In", "3a", 0, 0, 0.2303], ["In", "3a", 0, 0, 0.4565], ["Se", "3a", 0, 0, 0.0929], ["Se", "3a", 0, 0, 0.3496], ["Se", "3a", 0, 0, 0.5226], ["Se", "3a", 0, 0, 0.9318]], "relaxed_in": "r²SCAN+rVV10", "starting_structure": "a calculated one from the Alexandria database"}, "values": {"r²SCAN_gap_without_the_coupling_eV": 0.33, "r²SCAN_gap_with_the_coupling_eV": 0.23, "valence_top_at": "zone-boundary point k = (0, 0, 1.5)", "conduction_bottom_at": "Γ", "valence_spin_splitting_meV": 0, "valence_spin_splitting_coefficient_α_eV_Å": "under 0.05", "conduction_spin_splitting_meV": 0, "conduction_spin_splitting_coefficient_α_eV_Å": "under 0.05"}, "measured": ["Measured on ZnIn2Se4 (defect chalcopyrite, I-4): band gap 1.82 eV (298 K).", "Measured on ZnIn2Se4 (I-4): band gap 1.82 eV."], "ground_state": {"method": "r²SCAN+rVV10", "program": "dft", "energy_above_hull_meV_per_atom": 66, "magnetic_order": "none"}, "notes_on_the_results": {"notes": ["In so narrow a gap the coupling may have inverted the bands, which this calculation doesn't check.", "Without the coupling, neither edge is a threefold level that lies clear of the other bands, so no split-off energy is given.", "Spins at the valence edge: the band's two branches lie within 1 meV of each other. Near the zone-boundary point k = (0, 0, 1.5) they have no splitting that is linear in k, or one with a coefficient under 0.05 eV Å.", "Spins at the conduction edge: the band's two branches lie within 1 meV of each other. Near Γ they have no splitting that is linear in k, or one with a coefficient under 0.05 eV Å. The fit gives about 0.044, which is too small to be resolved here.", "The remaining notes are on the crystal's structure and ground state.", "The crystal lies 66 meV per atom above another structure of this formula, a measured one (COD 1537376) in space group I-4.", "In r²SCAN+rVV10, a gap as narrow as this crystal's is often half the real one, or less."]}, "run_times": {"this_property": ["r²SCAN single point, 2 runs (7 atoms): 7 s (64 k-points) and 17 s (256 k-points) on 4 vCPUs (Intel Xeon).", "r²SCAN single point with band energies, 2 runs (7 atoms, 128 k-points): 13 s (bands at 14 k-points) and 29 s (bands at 88 k-points) on 4 vCPUs (Intel Xeon).", "r²SCAN+SOC single point with band energies (7 atoms, 100 k-points, with a search for the band edges over many further k-points): 31 s on 16 vCPUs (Intel Xeon).", "Together these used 13 vCPU-minutes."]}}